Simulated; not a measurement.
{"material": "amorphous Al₀.₇Si₀.₃O₁.₂N₀.₃ on 4H-SiC", "family": "amorphous insulators on GaN and silicon carbide", "design": {"channel": "4H-SiC", "host": "Al", "guest": "Si", "share": 0.3, "nitrogen": 0.2}, "what": "one periodic stack of amorphous Al₀.₇Si₀.₃O₁.₂N₀.₃ and 4H-SiC(0001), with two interfaces", "formula": "Al32C120H24N16O64Si134", "method": "Quenched from the melt with the learned potential PET-MAD, and partly relaxed in r²SCAN with the channel's inner planes held. The barriers use this stack's line-up, HSE06 edges for the channel, and dielectric-dependent PBE0 edges for the vibrating glass. The channel is two mirrored halves, whose backs are capped with hydrogen and face each other across a gap.", "check_against_measurements": {"summary": "Barriers for holes were compared with 18 photoemission values from three groups, mostly of simple oxides on GaN. A change of insulator within one group's values was 0.63 eV off, against 1.03 eV for predicting no change, but among the metal oxides alone it was hardly better than predicting no change. Barriers for electrons failed the same check (1.6 eV off, no better than no change), and oxynitrides, the interface's own dipole and the other properties are unchecked.", "properties": {"barrier for holes": {"bar": "missed, with an error in a change of 0.63 eV, where 0.5 was allowed and predicting no change gives 1.03", "least_change_taken_as_resolved": "0.65 eV"}}, "failed": {"barrier for electrons": "an error in a change of 1.63 eV, against a bar of 0.50 and 1.60 for predicting no change"}}, "known_limit": "Against 12 measured cases on GaN and SiC, ten of this method's conduction edges were within about 0.8 eV, as often high as low. MgO's was about 3 eV too low, and that of an oxide of Al and Ti 1.5 eV too high. So a change in the barrier for electrons between insulators was no better than predicting none.", "caveats": ["By our own rule, a cell is partly crystallised if its cations' strongest Bragg peak is over half a perfect crystal's. Glassy ones have 0.15 to 0.4 of it, and some lie between.", "The hybrid's gaps of these glasses can miss those of real films by about 2 eV either way. Silica's is 9.9 eV against a measured 8.9 (Afanas'ev and Stesmans, 2000), and MgO's barriers on GaN are 2.3 eV for holes and 0.1 for electrons, against a measured 1.2 and 2.8 (Supardan and colleagues, 2019)."], "against_photoemission": "This very pair wasn't compared. In the check's Al₂O₃ on 4H-SiC, the insulator's conduction edge over the channel's valence edge is 0.82 eV below one group's measured value, and the barrier for holes is 0.71 eV above one group's measured value. Nitrogen moves the valence edge, and this design may miss by another amount.", "quench_ps": 13.8, "partly_crystallised": false, "strongest_bragg_peak_of_the_cations": 0.286, "barriers_ev": {"electrons": 0.588, "holes": 2.741}, "r2scan_gap_at_one_k_point_ev": 2.551, "largest_force_left_ev_angstrom": 0.179, "structure_from_learned_potential": {"lattice_angstrom": [[9.228, 5.328, 0.0], [-9.228, 5.328, 0.0], [0.0, 0.0, 45.137]], "sites_fractional": [["Si", 0.9962, 0.4989, 0.6092], ["Si", 0.1781, 0.8341, 0.61], ["Si", 0.004, 0.0024, 0.6066], ["Si", 0.1679, 0.3386, 0.6055], ["Si", 0.3352, 0.6672, 0.6094], ["Si", 0.3384, 0.1684, 0.606], ["Si", 0.4996, 0.5031, 0.6049], ["Si", 0.6705, 0.8358, 0.6066], ["Si", 0.5116, 0.007, 0.6084], ["Si", 0.6655, 0.3401, 0.6083], ["Si", 0.8339, 0.6696, 0.6065], ["Si", 0.8386, 0.1698, 0.6072], ["C", 0.1682, 0.6661, 0.5948], ["C", 0.3393, 0.0007, 0.5942], ["C", 0.1711, 0.1708, 0.5932], ["C", 0.3332, 0.504, 0.5926], ["C", 0.5014, 0.8353, 0.5946], ["C", 0.5007, 0.3357, 0.5922], ["C", 0.6693, 0.6693, 0.5922], ["C", 0.8364, 0.0018, 0.5925], ["C", 0.672, 0.1737, 0.5942], ["C", 0.8336, 0.5028, 0.5938], ["C", 0.0074, 0.835, 0.5953], ["C", 0.0014, 0.3369, 0.5926], ["Si", 0.1669, 0.6665, 0.5524], ["Si", 0.3343, 0.9993, 0.5518], ["Si", 0.1674, 0.1677, 0.5512], ["Si", 0.3327, 0.501, 0.551], ["Si", 0.4996, 0.8335, 0.552], ["Si", 0.5003, 0.3335, 0.5509], ["Si", 0.6674, 0.6672, 0.5509], ["Si", 0.8337, 0.0003, 0.5512], ["Si", 0.6675, 0.168, 0.5519], ["Si", 0.8333, 0.5001, 0.5518], ["Si", 0.0018, 0.8333, 0.5521], ["Si", 0.0, 0.3342, 0.5513], ["C", 0.1667, 0.5, 0.5375], ["C", 0.3333, 0.8333, 0.5375], ["C", 0.1667, 1.0, 0.5375], ["C", 0.3333, 0.3333, 0.5375], ["C", 0.5, 0.6667, 0.5375], ["C", 0.5, 0.1667, 0.5375], ["C", 0.6667, 0.5, 0.5375], ["C", 0.8333, 0.8333, 0.5375], ["C", 0.6667, 1.0, 0.5375], ["C", 0.8333, 0.3333, 0.5375], ["C", 0.0, 0.6667, 0.5375], ["C", 0.0, 0.1667, 0.5375], ["Si", 0.1667, 0.5, 0.4956], ["Si", 0.3333, 0.8333, 0.4956], ["Si", 0.1667, 1.0, 0.4956], ["Si", 0.3333, 0.3333, 0.4956], ["Si", 0.5, 0.6667, 0.4956], ["Si", 0.5, 0.1667, 0.4956], ["Si", 0.6667, 0.5, 0.4956], ["Si", 0.8333, 0.8333, 0.4956], ["Si", 0.6667, 1.0, 0.4956], ["Si", 0.8333, 0.3333, 0.4956], ["Si", 0.0, 0.6667, 0.4956], ["Si", 0.0, 0.1667, 0.4956], ["C", 0.1667, 0.6667, 0.4816], ["C", 0.3333, 0.0, 0.4816], ["C", 0.1667, 0.1667, 0.4816], ["C", 0.3333, 0.5, 0.4816], ["C", 0.5, 0.8333, 0.4816], ["C", 0.5, 0.3333, 0.4816], ["C", 0.6667, 0.6667, 0.4816], ["C", 0.8333, 0.0, 0.4816], ["C", 0.6667, 0.1667, 0.4816], ["C", 0.8333, 0.5, 0.4816], ["C", 0.0, 0.8333, 0.4816], ["C", 0.0, 0.3333, 0.4816], ["Si", 0.1667, 0.6667, 0.4398], ["Si", 0.3333, 0.0, 0.4398], ["Si", 0.1667, 0.1667, 0.4398], ["Si", 0.3333, 0.5, 0.4398], ["Si", 0.5, 0.8333, 0.4398], ["Si", 0.5, 0.3333, 0.4398], ["Si", 0.6667, 0.6667, 0.4398], ["Si", 0.8333, 0.0, 0.4398], ["Si", 0.6667, 0.1667, 0.4398], ["Si", 0.8333, 0.5, 0.4398], ["Si", 0.0, 0.8333, 0.4398], ["Si", 0.0, 0.3333, 0.4398], ["C", 1.0, 0.5, 0.426], ["C", 0.1667, 0.8333, 0.426], ["C", 0.0, 0.0, 0.426], ["C", 0.1667, 0.3333, 0.426], ["C", 0.3333, 0.6667, 0.426], ["C", 0.3333, 0.1667, 0.426], ["C", 0.5, 0.5, 0.426], ["C", 0.6667, 0.8333, 0.426], ["C", 0.5, 1.0, 0.426], ["C", 0.6667, 0.3333, 0.426], ["C", 0.8333, 0.6667, 0.426], ["C", 0.8333, 0.1667, 0.426], ["Si", 1.0, 0.5, 0.384], ["Si", 0.1667, 0.8333, 0.384], ["Si", 0.0, 0.0, 0.384], ["Si", 0.1667, 0.3333, 0.384], ["Si", 0.3333, 0.6667, 0.384], ["Si", 0.3333, 0.1667, 0.384], ["Si", 0.5, 0.5, 0.384], ["Si", 0.6667, 0.8333, 0.384], ["Si", 0.5, 1.0, 0.384], ["Si", 0.6667, 0.3333, 0.384], ["Si", 0.8333, 0.6667, 0.384], ["Si", 0.8333, 0.1667, 0.384], ["C", 0.1667, 0.6667, 0.37], ["C", 0.3333, 0.0, 0.37], ["C", 0.1667, 0.1667, 0.37], ["C", 0.3333, 0.5, 0.37], ["C", 0.5, 0.8333, 0.37], ["C", 0.5, 0.3333, 0.37], ["C", 0.6667, 0.6667, 0.37], ["C", 0.8333, 0.0, 0.37], ["C", 0.6667, 0.1667, 0.37], ["C", 0.8333, 0.5, 0.37], ["C", 0.0, 0.8333, 0.37], ["C", 0.0, 0.3333, 0.37], ["H", 0.1667, 0.6667, 0.3463], ["H", 0.3333, 0.0, 0.3463], ["H", 0.1667, 0.1667, 0.3463], ["H", 0.3333, 0.5, 0.3463], ["H", 0.5, 0.8333, 0.3463], ["H", 0.5, 0.3333, 0.3463], ["H", 0.6667, 0.6667, 0.3463], ["H", 0.8333, 0.0, 0.3463], ["H", 0.6667, 0.1667, 0.3463], ["H", 0.8333, 0.5, 0.3463], ["H", 0.0, 0.8333, 0.3463], ["H", 0.0, 0.3333, 0.3463], ["Si", 0.9963, 0.5052, 0.9981], ["Si", 0.1603, 0.8341, 0.0003], ["Si", 0.9971, 0.0014, 0.0004], ["Si", 0.1605, 0.3417, 0.9974], ["Si", 0.3349, 0.6691, 0.9998], ["Si", 0.3292, 0.1664, 0.0027], ["Si", 0.4928, 0.4941, 0.9981], ["Si", 0.6666, 0.8355, 0.9999], ["Si", 0.4932, 0.999, 0.0007], ["Si", 0.6698, 0.3387, 0.9979], ["Si", 0.8307, 0.6693, 0.0009], ["Si", 0.8313, 0.1666, 0.0003], ["C", 0.166, 0.6691, 0.0128], ["C", 0.3278, 0.9983, 0.0147], ["C", 0.1633, 0.1727, 0.0127], ["C", 0.3301, 0.5001, 0.013], ["C", 0.5009, 0.8364, 0.0141], ["C", 0.4995, 0.3329, 0.014], ["C", 0.6604, 0.6652, 0.0127], ["C", 0.8307, 0.0001, 0.0144], ["C", 0.6631, 0.1669, 0.0127], ["C", 0.8325, 0.5029, 0.0139], ["C", 0.998, 0.8355, 0.015], ["C", 0.9957, 0.3368, 0.0133], ["Si", 0.1661, 0.6668, 0.0552], ["Si", 0.3323, 0.9992, 0.0564], ["Si", 0.1659, 0.1687, 0.0554], ["Si", 0.3325, 0.4994, 0.0551], ["Si", 0.5006, 0.8339, 0.0559], ["Si", 0.5007, 0.3339, 0.0556], ["Si", 0.665, 0.666, 0.0553], ["Si", 0.8326, 0.9997, 0.056], ["Si", 0.6661, 0.167, 0.0552], ["Si", 0.8334, 0.5001, 0.0555], ["Si", 0.9999, 0.8336, 0.0562], ["Si", 0.9996, 0.3344, 0.0553], ["C", 0.1667, 0.5, 0.0696], ["C", 0.3333, 0.8333, 0.0696], ["C", 0.1667, 1.0, 0.0696], ["C", 0.3333, 0.3333, 0.0696], ["C", 0.5, 0.6667, 0.0696], ["C", 0.5, 0.1667, 0.0696], ["C", 0.6667, 0.5, 0.0696], ["C", 0.8333, 0.8333, 0.0696], ["C", 0.6667, 1.0, 0.0696], ["C", 0.8333, 0.3333, 0.0696], ["C", 0.0, 0.6667, 0.0696], ["C", 0.0, 0.1667, 0.0696], ["Si", 0.1667, 0.5, 0.1116], ["Si", 0.3333, 0.8333, 0.1116], ["Si", 0.1667, 1.0, 0.1116], ["Si", 0.3333, 0.3333, 0.1116], ["Si", 0.5, 0.6667, 0.1116], ["Si", 0.5, 0.1667, 0.1116], ["Si", 0.6667, 0.5, 0.1116], ["Si", 0.8333, 0.8333, 0.1116], ["Si", 0.6667, 1.0, 0.1116], ["Si", 0.8333, 0.3333, 0.1116], ["Si", 0.0, 0.6667, 0.1116], ["Si", 0.0, 0.1667, 0.1116], ["C", 0.1667, 0.6667, 0.1255], ["C", 0.3333, 0.0, 0.1255], ["C", 0.1667, 0.1667, 0.1255], ["C", 0.3333, 0.5, 0.1255], ["C", 0.5, 0.8333, 0.1255], ["C", 0.5, 0.3333, 0.1255], ["C", 0.6667, 0.6667, 0.1255], ["C", 0.8333, 0.0, 0.1255], ["C", 0.6667, 0.1667, 0.1255], ["C", 0.8333, 0.5, 0.1255], ["C", 0.0, 0.8333, 0.1255], ["C", 0.0, 0.3333, 0.1255], ["Si", 0.1667, 0.6667, 0.1674], ["Si", 0.3333, 0.0, 0.1674], ["Si", 0.1667, 0.1667, 0.1674], ["Si", 0.3333, 0.5, 0.1674], ["Si", 0.5, 0.8333, 0.1674], ["Si", 0.5, 0.3333, 0.1674], ["Si", 0.6667, 0.6667, 0.1674], ["Si", 0.8333, 0.0, 0.1674], ["Si", 0.6667, 0.1667, 0.1674], ["Si", 0.8333, 0.5, 0.1674], ["Si", 0.0, 0.8333, 0.1674], ["Si", 0.0, 0.3333, 0.1674], ["C", 1.0, 0.5, 0.1812], ["C", 0.1667, 0.8333, 0.1812], ["C", 0.0, 0.0, 0.1812], ["C", 0.1667, 0.3333, 0.1812], ["C", 0.3333, 0.6667, 0.1812], ["C", 0.3333, 0.1667, 0.1812], ["C", 0.5, 0.5, 0.1812], ["C", 0.6667, 0.8333, 0.1812], ["C", 0.5, 1.0, 0.1812], ["C", 0.6667, 0.3333, 0.1812], ["C", 0.8333, 0.6667, 0.1812], ["C", 0.8333, 0.1667, 0.1812], ["Si", 1.0, 0.5, 0.2231], ["Si", 0.1667, 0.8333, 0.2231], ["Si", 0.0, 0.0, 0.2231], ["Si", 0.1667, 0.3333, 0.2231], ["Si", 0.3333, 0.6667, 0.2231], ["Si", 0.3333, 0.1667, 0.2231], ["Si", 0.5, 0.5, 0.2231], ["Si", 0.6667, 0.8333, 0.2231], ["Si", 0.5, 1.0, 0.2231], ["Si", 0.6667, 0.3333, 0.2231], ["Si", 0.8333, 0.6667, 0.2231], ["Si", 0.8333, 0.1667, 0.2231], ["C", 0.1667, 0.6667, 0.2371], ["C", 0.3333, 0.0, 0.2371], ["C", 0.1667, 0.1667, 0.2371], ["C", 0.3333, 0.5, 0.2371], ["C", 0.5, 0.8333, 0.2371], ["C", 0.5, 0.3333, 0.2371], ["C", 0.6667, 0.6667, 0.2371], ["C", 0.8333, 0.0, 0.2371], ["C", 0.6667, 0.1667, 0.2371], ["C", 0.8333, 0.5, 0.2371], ["C", 0.0, 0.8333, 0.2371], ["C", 0.0, 0.3333, 0.2371], ["H", 0.1667, 0.6667, 0.2608], ["H", 0.3333, 0.0, 0.2608], ["H", 0.1667, 0.1667, 0.2608], ["H", 0.3333, 0.5, 0.2608], ["H", 0.5, 0.8333, 0.2608], ["H", 0.5, 0.3333, 0.2608], ["H", 0.6667, 0.6667, 0.2608], ["H", 0.8333, 0.0, 0.2608], ["H", 0.6667, 0.1667, 0.2608], ["H", 0.8333, 0.5, 0.2608], ["H", 0.0, 0.8333, 0.2608], ["H", 0.0, 0.3333, 0.2608], ["Al", 0.884, 0.7797, 0.7239], ["O", 0.1951, 0.5545, 0.9144], ["Al", 0.2611, 0.6096, 0.8792], ["O", 0.8714, 0.5813, 0.8554], ["Al", 0.1405, 0.4937, 0.6651], ["N", 0.0268, 0.2048, 0.8622], ["O", 0.5794, 0.6262, 0.6899], ["Al", 0.1275, 0.0094, 0.7421], ["O", 0.3365, 0.1549, 0.9661], ["O", 0.5473, 0.8082, 0.738], ["O", 0.8578, 0.1674, 0.6428], ["O", 0.3621, 0.376, 0.8438], ["Si", 0.5748, 0.1751, 0.9042], ["Al", 0.9671, 0.3344, 0.8735], ["Si", 0.6994, 0.1447, 0.7686], ["Al", 0.388, 0.2441, 0.8262], ["Al", 0.0958, 0.9243, 0.8139], ["O", 0.9789, 0.6397, 0.7599], ["Al", 0.7397, 0.8251, 0.8282], ["O", 0.522, 0.0625, 0.8739], ["O", 0.8438, 0.8573, 0.6926], ["O", 0.9261, 0.9189, 0.8079], ["Si", 0.4998, 0.5398, 0.8568], ["O", 0.2149, 0.8371, 0.6466], ["O", 0.668, 0.8464, 0.9618], ["O", 0.4875, 0.8403, 0.9094], ["O", 0.5406, 0.0203, 0.6448], ["Si", 0.0133, 0.6, 0.8366], ["O", 0.9879, 0.9963, 0.965], ["N", 0.997, 0.5195, 0.9597], ["O", 0.8418, 0.6875, 0.9654], ["O", 0.6321, 0.5306, 0.8755], ["Al", 0.8646, 0.0208, 0.7092], ["O", 0.0933, 0.7665, 0.8265], ["Al", 0.9363, 0.4712, 0.7721], ["O", 0.4885, 0.508, 0.6401], ["N", 0.2495, 0.4627, 0.6983], ["O", 0.9525, 0.4849, 0.8098], ["Al", 0.4667, 0.1748, 0.7273], ["O", 0.2807, 0.1244, 0.7217], ["Al", 0.7281, 0.7391, 0.6655], ["N", 0.8393, 0.0243, 0.9121], ["O", 0.4453, 0.5335, 0.7674], ["Al", 0.8789, 0.0147, 0.8737], ["O", 0.7231, 0.0546, 0.6952], ["O", 0.476, 0.461, 0.9625], ["N", 0.4223, 0.8902, 0.6946], ["O", 0.6557, 0.1156, 0.924], ["O", 0.5786, 0.3071, 0.8354], ["O", 0.5889, 0.6482, 0.8302], ["Si", 0.4901, 0.2704, 0.6637], ["Al", 0.6316, 0.5307, 0.7147], ["O", 0.7952, 0.2825, 0.8559], ["Al", 0.3201, 0.001, 0.9445], ["O", 0.2862, 0.912, 0.9104], ["O", 0.2262, 0.2892, 0.7499], ["N", 0.6535, 0.3588, 0.6464], ["Al", 0.493, 0.3152, 0.9496], ["Al", 0.6722, 0.107, 0.8427], ["N", 0.2034, 0.1014, 0.8319], ["O", 0.5335, 0.1756, 0.6898], ["N", 0.8607, 0.1498, 0.7689], ["O", 0.1302, 0.2936, 0.8053], ["Al", 0.0085, 0.1653, 0.6566], ["Al", 0.4984, 0.8305, 0.947], ["Si", 0.1486, 0.2275, 0.8365], ["O", 0.1603, 0.6441, 0.6921], ["O", 0.4106, 0.3389, 0.6846], ["Al", 0.8522, 0.9063, 0.9391], ["O", 0.147, 0.3662, 0.9612], ["Al", 0.8581, 0.9763, 0.7775], ["N", 0.9813, 0.4918, 0.6472], ["Al", 0.6094, 0.2859, 0.7973], ["Al", 0.984, 0.7215, 0.941], ["O", 0.8413, 0.8339, 0.8628], ["Al", 0.7111, 0.4135, 0.8628], ["Si", 0.1328, 0.7795, 0.7527], ["O", 0.0683, 0.4422, 0.7525], ["O", 0.0137, 0.0181, 0.6423], ["Si", 0.3959, 0.8907, 0.8895], ["N", 0.2745, 0.7534, 0.7467], ["N", 0.3248, 0.653, 0.649], ["O", 0.4396, 0.1775, 0.9198], ["O", 0.8382, 0.1608, 0.9645], ["N", 0.9394, 0.9684, 0.7428], ["O", 0.0772, 0.8368, 0.7234], ["O", 0.153, 0.3395, 0.6433], ["Al", 0.8281, 0.51, 0.6623], ["O", 0.404, 0.5804, 0.8766], ["O", 0.8216, 0.6645, 0.6439], ["Si", 0.5761, 0.0361, 0.6801], ["O", 0.3571, 0.1661, 0.6421], ["O", 0.7152, 0.6663, 0.7428], ["O", 0.0848, 0.5214, 0.859], ["O", 0.357, 0.6816, 0.9644], ["O", 0.3178, 0.7805, 0.8634], ["O", 0.6296, 0.1256, 0.8041], ["Si", 0.2863, 0.7724, 0.6703], ["Al", 0.067, 0.2889, 0.7699], ["N", 0.6712, 0.3483, 0.9603], ["O", 0.1558, 0.8485, 0.9624], ["Si", 0.4039, 0.3688, 0.763], ["O", 0.6851, 0.3431, 0.8988], ["O", 0.7452, 0.3272, 0.7685], ["N", 0.4389, 0.2709, 0.7868], ["O", 0.5156, 0.3673, 0.7353], ["O", 0.794, 0.5592, 0.6984], ["O", 0.9239, 0.8215, 0.9164], ["Si", 0.0864, 0.449, 0.939], ["Al", 0.2027, 0.5712, 0.7253], ["O", 0.6832, 0.8409, 0.7892], ["Al", 0.5906, 0.7085, 0.762], ["Al", 0.4107, 0.5421, 0.6711], ["Al", 0.8381, 0.6912, 0.8858], ["O", 0.1608, 0.9232, 0.7742], ["O", 0.4609, 0.9715, 0.9638], ["Si", 0.4459, 0.878, 0.7333], ["Si", 0.8243, 0.154, 0.9287], ["Al", 0.8241, 0.4263, 0.9332], ["O", 0.6732, 0.8294, 0.6423], ["Al", 0.2382, 0.2811, 0.7067], ["N", 0.933, 0.3299, 0.916], ["N", 0.5412, 0.0632, 0.7461], ["O", 0.0415, 0.1661, 0.6952], ["O", 0.7334, 0.9834, 0.8456], ["O", 0.894, 0.5889, 0.9121]]}, "structure_after_r2scan": {"lattice_angstrom": [[9.228, 5.328, 0.0], [-9.228, 5.328, 0.0], [0.0, 0.0, 45.137]], "sites_fractional": [["Si", 0.996, 0.4969, 0.6089], ["Si", 0.1773, 0.8318, 0.6102], ["Si", 0.0033, 0.0002, 0.6069], ["Si", 0.1662, 0.3347, 0.6055], ["Si", 0.3341, 0.6647, 0.6087], ["Si", 0.339, 0.1675, 0.607], ["Si", 0.498, 0.4994, 0.6054], ["Si", 0.6694, 0.8331, 0.6066], ["Si", 0.5106, 0.0034, 0.6084], ["Si", 0.6666, 0.3368, 0.6077], ["Si", 0.8327, 0.6674, 0.6063], ["Si", 0.8377, 0.1668, 0.6072], ["C", 0.1676, 0.6647, 0.5947], ["C", 0.3387, 0.9995, 0.5949], ["C", 0.1713, 0.1682, 0.5936], ["C", 0.3322, 0.5007, 0.5927], ["C", 0.5008, 0.833, 0.5944], ["C", 0.5007, 0.3335, 0.5925], ["C", 0.6675, 0.6664, 0.5923], ["C", 0.8354, 0.9991, 0.5926], ["C", 0.6711, 0.1701, 0.5941], ["C", 0.8337, 0.5014, 0.5935], ["C", 0.0067, 0.833, 0.5955], ["C", 0.0006, 0.3344, 0.5926], ["Si", 0.1667, 0.6662, 0.5522], ["Si", 0.3342, 0.9993, 0.552], ["Si", 0.1677, 0.1673, 0.5514], ["Si", 0.3325, 0.5004, 0.5511], ["Si", 0.4995, 0.8331, 0.5519], ["Si", 0.5001, 0.3332, 0.5511], ["Si", 0.6669, 0.6665, 0.551], ["Si", 0.8335, 0.9998, 0.5513], ["Si", 0.6674, 0.1673, 0.5518], ["Si", 0.8333, 0.4999, 0.5516], ["Si", 0.0017, 0.833, 0.5521], ["Si", 0.9999, 0.3338, 0.5512], ["C", 0.1667, 0.5, 0.5375], ["C", 0.3333, 0.8333, 0.5375], ["C", 0.1667, 1.0, 0.5375], ["C", 0.3333, 0.3333, 0.5375], ["C", 0.5, 0.6667, 0.5375], ["C", 0.5, 0.1667, 0.5375], ["C", 0.6667, 0.5, 0.5375], ["C", 0.8333, 0.8333, 0.5375], ["C", 0.6667, 1.0, 0.5375], ["C", 0.8333, 0.3333, 0.5375], ["C", 0.0, 0.6667, 0.5375], ["C", 0.0, 0.1667, 0.5375], ["Si", 0.1667, 0.5, 0.4956], ["Si", 0.3333, 0.8333, 0.4956], ["Si", 0.1667, 1.0, 0.4956], ["Si", 0.3333, 0.3333, 0.4956], ["Si", 0.5, 0.6667, 0.4956], ["Si", 0.5, 0.1667, 0.4956], ["Si", 0.6667, 0.5, 0.4956], ["Si", 0.8333, 0.8333, 0.4956], ["Si", 0.6667, 1.0, 0.4956], ["Si", 0.8333, 0.3333, 0.4956], ["Si", 0.0, 0.6667, 0.4956], ["Si", 0.0, 0.1667, 0.4956], ["C", 0.1667, 0.6667, 0.4816], ["C", 0.3333, 0.0, 0.4816], ["C", 0.1667, 0.1667, 0.4816], ["C", 0.3333, 0.5, 0.4816], ["C", 0.5, 0.8333, 0.4816], ["C", 0.5, 0.3333, 0.4816], ["C", 0.6667, 0.6667, 0.4816], ["C", 0.8333, 0.0, 0.4816], ["C", 0.6667, 0.1667, 0.4816], ["C", 0.8333, 0.5, 0.4816], ["C", 0.0, 0.8333, 0.4816], ["C", 0.0, 0.3333, 0.4816], ["Si", 0.1667, 0.6667, 0.4398], ["Si", 0.3333, 0.0, 0.4398], ["Si", 0.1667, 0.1667, 0.4398], ["Si", 0.3333, 0.5, 0.4398], ["Si", 0.5, 0.8333, 0.4398], ["Si", 0.5, 0.3333, 0.4398], ["Si", 0.6667, 0.6667, 0.4398], ["Si", 0.8333, 0.0, 0.4398], ["Si", 0.6667, 0.1667, 0.4398], ["Si", 0.8333, 0.5, 0.4398], ["Si", 0.0, 0.8333, 0.4398], ["Si", 0.0, 0.3333, 0.4398], ["C", 1.0, 0.5, 0.426], ["C", 0.1667, 0.8333, 0.426], ["C", 0.0, 0.0, 0.426], ["C", 0.1667, 0.3333, 0.426], ["C", 0.3333, 0.6667, 0.426], ["C", 0.3333, 0.1667, 0.426], ["C", 0.5, 0.5, 0.426], ["C", 0.6667, 0.8333, 0.426], ["C", 0.5, 1.0, 0.426], ["C", 0.6667, 0.3333, 0.426], ["C", 0.8333, 0.6667, 0.426], ["C", 0.8333, 0.1667, 0.426], ["Si", 1.0, 0.5, 0.384], ["Si", 0.1667, 0.8333, 0.384], ["Si", 0.0, 0.0, 0.384], ["Si", 0.1667, 0.3333, 0.384], ["Si", 0.3333, 0.6667, 0.384], ["Si", 0.3333, 0.1667, 0.384], ["Si", 0.5, 0.5, 0.384], ["Si", 0.6667, 0.8333, 0.384], ["Si", 0.5, 1.0, 0.384], ["Si", 0.6667, 0.3333, 0.384], ["Si", 0.8333, 0.6667, 0.384], ["Si", 0.8333, 0.1667, 0.384], ["C", 0.1667, 0.6667, 0.37], ["C", 0.3333, 0.0, 0.37], ["C", 0.1667, 0.1667, 0.37], ["C", 0.3333, 0.5, 0.37], ["C", 0.5, 0.8333, 0.37], ["C", 0.5, 0.3333, 0.37], ["C", 0.6667, 0.6667, 0.37], ["C", 0.8333, 0.0, 0.37], ["C", 0.6667, 0.1667, 0.37], ["C", 0.8333, 0.5, 0.37], ["C", 0.0, 0.8333, 0.37], ["C", 0.0, 0.3333, 0.37], ["H", 0.1667, 0.6667, 0.3463], ["H", 0.3333, 0.0, 0.3463], ["H", 0.1667, 0.1667, 0.3463], ["H", 0.3333, 0.5, 0.3463], ["H", 0.5, 0.8333, 0.3463], ["H", 0.5, 0.3333, 0.3463], ["H", 0.6667, 0.6667, 0.3463], ["H", 0.8333, 0.0, 0.3463], ["H", 0.6667, 0.1667, 0.3463], ["H", 0.8333, 0.5, 0.3463], ["H", 0.0, 0.8333, 0.3463], ["H", 0.0, 0.3333, 0.3463], ["Si", 0.9966, 0.5016, 0.998], ["Si", 0.1604, 0.8315, 0.0004], ["Si", 0.9973, 0.9996, 0.0003], ["Si", 0.1607, 0.3385, 0.998], ["Si", 0.3345, 0.6665, 1.0], ["Si", 0.3287, 0.1636, 0.0026], ["Si", 0.4923, 0.4915, 0.9981], ["Si", 0.6659, 0.8329, 0.0003], ["Si", 0.4932, 0.9967, 0.0008], ["Si", 0.6699, 0.3361, 0.9977], ["Si", 0.831, 0.669, 0.0003], ["Si", 0.8313, 0.1634, 0.0004], ["C", 0.1655, 0.6664, 0.0128], ["C", 0.3277, 0.9963, 0.0147], ["C", 0.1636, 0.1704, 0.0127], ["C", 0.3303, 0.498, 0.0132], ["C", 0.5002, 0.8343, 0.0143], ["C", 0.4993, 0.3305, 0.0139], ["C", 0.6606, 0.6628, 0.0126], ["C", 0.831, 0.9981, 0.0145], ["C", 0.6636, 0.165, 0.0126], ["C", 0.8328, 0.5023, 0.0133], ["C", 0.998, 0.8336, 0.0148], ["C", 0.9954, 0.334, 0.0134], ["Si", 0.166, 0.6662, 0.0552], ["Si", 0.3322, 0.9988, 0.0563], ["Si", 0.1659, 0.1681, 0.0553], ["Si", 0.3327, 0.4991, 0.0552], ["Si", 0.5006, 0.8337, 0.0559], ["Si", 0.5006, 0.3333, 0.0555], ["Si", 0.6651, 0.6655, 0.0552], ["Si", 0.8327, 0.9994, 0.0559], ["Si", 0.666, 0.1665, 0.0552], ["Si", 0.8334, 0.5002, 0.0552], ["Si", 0.9998, 0.8332, 0.056], ["Si", 0.9994, 0.3339, 0.0553], ["C", 0.1667, 0.5, 0.0696], ["C", 0.3333, 0.8333, 0.0696], ["C", 0.1667, 1.0, 0.0696], ["C", 0.3333, 0.3333, 0.0696], ["C", 0.5, 0.6667, 0.0696], ["C", 0.5, 0.1667, 0.0696], ["C", 0.6667, 0.5, 0.0696], ["C", 0.8333, 0.8333, 0.0696], ["C", 0.6667, 1.0, 0.0696], ["C", 0.8333, 0.3333, 0.0696], ["C", 0.0, 0.6667, 0.0696], ["C", 0.0, 0.1667, 0.0696], ["Si", 0.1667, 0.5, 0.1116], ["Si", 0.3333, 0.8333, 0.1116], ["Si", 0.1667, 1.0, 0.1116], ["Si", 0.3333, 0.3333, 0.1116], ["Si", 0.5, 0.6667, 0.1116], ["Si", 0.5, 0.1667, 0.1116], ["Si", 0.6667, 0.5, 0.1116], ["Si", 0.8333, 0.8333, 0.1116], ["Si", 0.6667, 1.0, 0.1116], ["Si", 0.8333, 0.3333, 0.1116], ["Si", 0.0, 0.6667, 0.1116], ["Si", 0.0, 0.1667, 0.1116], ["C", 0.1667, 0.6667, 0.1255], ["C", 0.3333, 0.0, 0.1255], ["C", 0.1667, 0.1667, 0.1255], ["C", 0.3333, 0.5, 0.1255], ["C", 0.5, 0.8333, 0.1255], ["C", 0.5, 0.3333, 0.1255], ["C", 0.6667, 0.6667, 0.1255], ["C", 0.8333, 0.0, 0.1255], ["C", 0.6667, 0.1667, 0.1255], ["C", 0.8333, 0.5, 0.1255], ["C", 0.0, 0.8333, 0.1255], ["C", 0.0, 0.3333, 0.1255], ["Si", 0.1667, 0.6667, 0.1674], ["Si", 0.3333, 0.0, 0.1674], ["Si", 0.1667, 0.1667, 0.1674], ["Si", 0.3333, 0.5, 0.1674], ["Si", 0.5, 0.8333, 0.1674], ["Si", 0.5, 0.3333, 0.1674], ["Si", 0.6667, 0.6667, 0.1674], ["Si", 0.8333, 0.0, 0.1674], ["Si", 0.6667, 0.1667, 0.1674], ["Si", 0.8333, 0.5, 0.1674], ["Si", 0.0, 0.8333, 0.1674], ["Si", 0.0, 0.3333, 0.1674], ["C", 1.0, 0.5, 0.1812], ["C", 0.1667, 0.8333, 0.1812], ["C", 0.0, 0.0, 0.1812], ["C", 0.1667, 0.3333, 0.1812], ["C", 0.3333, 0.6667, 0.1812], ["C", 0.3333, 0.1667, 0.1812], ["C", 0.5, 0.5, 0.1812], ["C", 0.6667, 0.8333, 0.1812], ["C", 0.5, 1.0, 0.1812], ["C", 0.6667, 0.3333, 0.1812], ["C", 0.8333, 0.6667, 0.1812], ["C", 0.8333, 0.1667, 0.1812], ["Si", 1.0, 0.5, 0.2231], ["Si", 0.1667, 0.8333, 0.2231], ["Si", 0.0, 0.0, 0.2231], ["Si", 0.1667, 0.3333, 0.2231], ["Si", 0.3333, 0.6667, 0.2231], ["Si", 0.3333, 0.1667, 0.2231], ["Si", 0.5, 0.5, 0.2231], ["Si", 0.6667, 0.8333, 0.2231], ["Si", 0.5, 1.0, 0.2231], ["Si", 0.6667, 0.3333, 0.2231], ["Si", 0.8333, 0.6667, 0.2231], ["Si", 0.8333, 0.1667, 0.2231], ["C", 0.1667, 0.6667, 0.2371], ["C", 0.3333, 0.0, 0.2371], ["C", 0.1667, 0.1667, 0.2371], ["C", 0.3333, 0.5, 0.2371], ["C", 0.5, 0.8333, 0.2371], ["C", 0.5, 0.3333, 0.2371], ["C", 0.6667, 0.6667, 0.2371], ["C", 0.8333, 0.0, 0.2371], ["C", 0.6667, 0.1667, 0.2371], ["C", 0.8333, 0.5, 0.2371], ["C", 0.0, 0.8333, 0.2371], ["C", 0.0, 0.3333, 0.2371], ["H", 0.1667, 0.6667, 0.2608], ["H", 0.3333, 0.0, 0.2608], ["H", 0.1667, 0.1667, 0.2608], ["H", 0.3333, 0.5, 0.2608], ["H", 0.5, 0.8333, 0.2608], ["H", 0.5, 0.3333, 0.2608], ["H", 0.6667, 0.6667, 0.2608], ["H", 0.8333, 0.0, 0.2608], ["H", 0.6667, 0.1667, 0.2608], ["H", 0.8333, 0.5, 0.2608], ["H", 0.0, 0.8333, 0.2608], ["H", 0.0, 0.3333, 0.2608], ["Al", 0.8719, 0.7495, 0.7218], ["O", 0.1948, 0.5456, 0.9148], ["Al", 0.2685, 0.5952, 0.8802], ["O", 0.8826, 0.5667, 0.8548], ["Al", 0.1372, 0.4862, 0.6646], ["N", 0.0007, 0.1597, 0.8582], ["O", 0.574, 0.6284, 0.6899], ["Al", 0.1194, 0.9873, 0.7399], ["O", 0.3353, 0.1497, 0.966], ["O", 0.5528, 0.8094, 0.7428], ["O", 0.8552, 0.1642, 0.6429], ["O", 0.3873, 0.3612, 0.8551], ["Si", 0.5746, 0.1636, 0.9045], ["Al", 0.9697, 0.3076, 0.8717], ["Si", 0.6906, 0.1301, 0.7688], ["Al", 0.3842, 0.2389, 0.8311], ["Al", 0.1183, 0.9112, 0.8128], ["O", 0.9715, 0.6209, 0.7589], ["Al", 0.7019, 0.7969, 0.8319], ["O", 0.5169, 0.0505, 0.8744], ["O", 0.8436, 0.8466, 0.6921], ["O", 0.9736, 0.9706, 0.8084], ["Si", 0.5058, 0.5253, 0.8623], ["O", 0.2137, 0.8318, 0.6471], ["O", 0.6657, 0.8394, 0.9626], ["O", 0.4842, 0.834, 0.9102], ["O", 0.5374, 0.0114, 0.645], ["Si", 0.022, 0.5799, 0.836], ["O", 0.9895, 0.994, 0.9649], ["N", 0.9958, 0.5117, 0.9592], ["O", 0.8447, 0.6935, 0.9643], ["O", 0.6539, 0.532, 0.8773], ["Al", 0.8615, 0.0052, 0.7101], ["O", 0.0992, 0.7454, 0.8241], ["Al", 0.9297, 0.453, 0.7719], ["O", 0.4827, 0.4993, 0.6407], ["N", 0.2514, 0.4525, 0.6974], ["O", 0.9607, 0.4661, 0.809], ["Al", 0.4611, 0.1652, 0.7266], ["O", 0.2729, 0.1142, 0.7199], ["Al", 0.7239, 0.7332, 0.6654], ["N", 0.8334, 0.0024, 0.9134], ["O", 0.4409, 0.5245, 0.7676], ["Al", 0.8613, 0.9871, 0.8748], ["O", 0.7213, 0.0404, 0.6954], ["O", 0.4757, 0.456, 0.9625], ["N", 0.4226, 0.8758, 0.695], ["O", 0.6589, 0.1063, 0.9238], ["O", 0.5844, 0.2926, 0.8365], ["O", 0.5661, 0.621, 0.8324], ["Si", 0.5029, 0.2656, 0.6641], ["Al", 0.6071, 0.5051, 0.712], ["O", 0.7968, 0.2652, 0.856], ["Al", 0.3183, 0.9945, 0.9444], ["O", 0.281, 0.9029, 0.9102], ["O", 0.2257, 0.2835, 0.7495], ["N", 0.6607, 0.3533, 0.6459], ["Al", 0.4918, 0.3097, 0.9495], ["Al", 0.6625, 0.0932, 0.8435], ["N", 0.2104, 0.0778, 0.8335], ["O", 0.5361, 0.1624, 0.6897], ["N", 0.85, 0.131, 0.7678], ["O", 0.1184, 0.2534, 0.8031], ["Al", 0.0037, 0.1601, 0.6573], ["Al", 0.4982, 0.8252, 0.9477], ["Si", 0.0836, 0.1321, 0.8291], ["O", 0.1589, 0.6327, 0.6921], ["O", 0.4523, 0.3483, 0.688], ["Al", 0.8543, 0.8852, 0.9402], ["O", 0.1469, 0.3601, 0.9617], ["Al", 0.8623, 0.9667, 0.7781], ["N", 0.9821, 0.4902, 0.6469], ["Al", 0.5971, 0.2685, 0.7984], ["Al", 0.9867, 0.7071, 0.9408], ["O", 0.8322, 0.8146, 0.8607], ["Al", 0.7201, 0.4012, 0.8628], ["Si", 0.1263, 0.7589, 0.7513], ["O", 0.0611, 0.4239, 0.7513], ["O", 0.012, 0.0158, 0.6425], ["Si", 0.3901, 0.8785, 0.8899], ["N", 0.2706, 0.7366, 0.7462], ["N", 0.3217, 0.648, 0.6486], ["O", 0.4413, 0.1687, 0.9202], ["O", 0.8383, 0.1564, 0.9646], ["N", 0.9334, 0.9471, 0.7428], ["O", 0.0702, 0.8158, 0.7219], ["O", 0.149, 0.3336, 0.6433], ["Al", 0.8296, 0.5084, 0.6617], ["O", 0.4229, 0.5831, 0.882], ["O", 0.8183, 0.6599, 0.6436], ["Si", 0.575, 0.0225, 0.6802], ["O", 0.3609, 0.1708, 0.6436], ["O", 0.7028, 0.6446, 0.7409], ["O", 0.0933, 0.4996, 0.8581], ["O", 0.3561, 0.677, 0.9646], ["O", 0.3155, 0.7643, 0.8641], ["O", 0.6203, 0.107, 0.8042], ["Si", 0.2833, 0.7643, 0.6706], ["Al", 0.0588, 0.2706, 0.7688], ["N", 0.6708, 0.3437, 0.9599], ["O", 0.1551, 0.8416, 0.9625], ["Si", 0.4, 0.3585, 0.7653], ["O", 0.6874, 0.3304, 0.8988], ["O", 0.7373, 0.3124, 0.7697], ["N", 0.4306, 0.2671, 0.791], ["O", 0.5118, 0.3511, 0.7386], ["O", 0.7873, 0.5558, 0.6976], ["O", 0.9319, 0.8119, 0.915], ["Si", 0.0851, 0.4381, 0.9388], ["Al", 0.2012, 0.5564, 0.7251], ["O", 0.7043, 0.8132, 0.7916], ["Al", 0.594, 0.6941, 0.7627], ["Al", 0.41, 0.549, 0.67], ["Al", 0.8437, 0.6787, 0.8854], ["O", 0.1592, 0.9054, 0.7722], ["O", 0.4597, 0.9666, 0.9639], ["Si", 0.4438, 0.8673, 0.7343], ["Si", 0.8257, 0.139, 0.9289], ["Al", 0.8222, 0.4117, 0.9326], ["O", 0.6694, 0.8238, 0.6423], ["Al", 0.2322, 0.2707, 0.7084], ["N", 0.9379, 0.3132, 0.9152], ["N", 0.5317, 0.0527, 0.7463], ["O", 0.0361, 0.1579, 0.6961], ["O", 0.7044, 0.9545, 0.8472], ["O", 0.8966, 0.5759, 0.9119]]}, "definitions": "The barrier for holes is the channel's valence edge less the insulator's, and that for electrons is the insulator's conduction edge less the channel's. By our own rule, the glass's valence edge passes over one filled level for every 20 anions, which in oxides usually puts it 0.2 to 0.7 eV under the highest, and with nitrogen can put it further. Its conduction edge passes over up to as many empty levels that are spread over fewer than ten atoms.", "run_times": ["r²SCAN and HSE06 on the channel's crystal (8 atoms): 8 s on 16 vCPUs (Intel Xeon).", "melt, quench and vibrations of the glass with PET-MAD, 6 runs (125 atoms): 2,406 to 3,298 s each on 4 vCPUs (AMD EPYC).", "r²SCAN relaxation of the glass in the DFT code, 6 runs (125 atoms): 117 to 375 s each on 16 vCPUs (AMD EPYC, Intel Xeon).", "levels of the glass in the DFT code, once with HSE06 and twice with dielectric-dependent PBE0, 6 runs (125 atoms): 243 to 320 s each on 16 vCPUs (AMD EPYC, Intel Xeon).", "melt and quench of the insulator on the channel with PET-MAD, 10 runs (294 atoms): 1,476 to 3,070 s each on 16 vCPUs (AMD EPYC).", "r²SCAN relaxation of the stack in the DFT code, 10 runs (390 atoms): 144 to 233 s each on 16 vCPUs (AMD EPYC, Intel Xeon)."]}